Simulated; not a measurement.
{"formula": "Sc3ZrP3", "space_group": "P2_13", "property": "electric field gradients and quadrupole couplings", "method": {"name": "r²SCAN", "program": "dft", "known_error": "In our tests on 74 crystals, 83 quadrupole couplings of various elements lay typically 10% from the measured ones, and within 25% four times in five, though small ones can be far off."}, "notes": ["The gradients are for atoms at rest. Vzz is the tensor's principal value of largest size. A coupling is the size of eQVzz/h, for the isotope's tabulated quadrupole moment Q (Stone, IAEA, INDC(NDS)-0833, 2021). A site's number counts its element's sites in the structure's order."], "caution": "Some of these results are doubtful; see the notes after them.", "structure": {"cell": {"a": 7.929}, "sites": [["Sc", "4a", 0.0653, 0.0653, 0.0653], ["Sc", "4a", 0.5669, 0.5669, 0.5669], ["Sc", "4a", 0.8147, 0.8147, 0.8147], ["Zr", "4a", 0.3194, 0.3194, 0.3194], ["P", "12b", 0.0007, 0.2494, 0.3765]], "relaxed_in": "r²SCAN", "starting_structure": "a calculated one from the Alexandria database"}, "values": {"sites": {"Sc1": {"Vzz_1e21_V_per_m2": 0.26, "asymmetry": 0.0, "Vzz_axis": "along ⟨111⟩", "isotope": "45Sc", "quadrupole_coupling_size_MHz": 1.4, "highest_NQR_line_MHz": 0.3}, "Sc2": {"Vzz_1e21_V_per_m2": -0.85, "asymmetry": 0.0, "Vzz_axis": "along ⟨111⟩", "isotope": "45Sc", "quadrupole_coupling_size_MHz": 4.52, "highest_NQR_line_MHz": 0.97}, "Sc3": {"Vzz_1e21_V_per_m2": 0.31, "asymmetry": 0.0, "Vzz_axis": "along ⟨111⟩", "isotope": "45Sc", "quadrupole_coupling_size_MHz": 1.66, "highest_NQR_line_MHz": 0.355}, "Zr": {"Vzz_1e21_V_per_m2": -0.34, "asymmetry": 0.0, "isotope": "91Zr", "quadrupole_coupling_size_MHz": 1.44, "highest_NQR_line_MHz": 0.433}, "P": {"Vzz_1e21_V_per_m2": 3.29, "asymmetry": 0.05}}}, "ground_state": {"method": "r²SCAN", "program": "dft", "energy_above_hull_meV_per_atom": 57, "magnetic_order": "none"}, "notes_on_the_results": {"notes": ["At Zr and P, a coarser mesh of k-points may change the gradient by up to a quarter, or by 0.04 × 10²¹ V/m² where it is small."]}, "run_times": {"this_property": ["r²SCAN single point with electric field gradients (28 atoms, 250 k-points): 18 s on 16 vCPUs (AMD EPYC).", "r²SCAN single point with electric field gradients (28 atoms, 108 k-points): 33 s on 4 vCPUs (AMD EPYC).", "Together these used 7.0 vCPU-minutes."]}}